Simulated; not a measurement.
{"formula": "NiIn2S4", "space_group": "Imma", "property": "phonon spectrum", "method": {"name": "harmonic phonons by finite displacements in r²SCAN", "program": "The DFT code for the forces and phonopy 4.13 for the interpolation, with our own scripts for the force constants and sums", "known_error": "In our tests of r²SCAN on magnetic insulators, mostly with a U, the highest optical frequency at Γ, without any longitudinal shift, was typically 1% from the measured one and at worst 35% (17 crystals), and the entropy, which lacks the spins' part, up to 22% too low (4)."}, "notes": ["The force constants are from frozen waves at 5 distinct wavevectors, on a superlattice that is at least 14 Å across.", "The LO–TO splitting is from Born charges and ε∞ found by perturbation theory with PBEsol+U, on the crystal as relaxed in PBEsol+U, with a U of 6.2 eV on Ni, so the longitudinal modes and the highest frequency are less sure than the rest.", "The sums over the modes are given whether or not the crystal survives to each temperature, and leave out anharmonicity, thermal expansion and the spins' part.", "An instability between the calculated wavevectors could be missed, as could a weak one to a uniform strain.", "The Debye temperature is that of a Debye spectrum with the same mean frequency, and can lie far from the usual one, which rests on the sound waves.", "The dispersion's lines are in the reciprocal axes of the conventional cell, and run from Γ up to the wave that doubles the primitive cell. A point with * is interpolated, which is least sure for the lowest branches, and can make a real mode imaginary. At ζ = 0 the longitudinal modes have their shift for that direction.", "Wavevectors q are in the reciprocal axes of the conventional cell.", "The remaining notes are on the crystal's structure and ground state.", "r²SCAN can choose the wrong magnetic order, or give one to a crystal that really has none."], "caution": "The crystal's structure or ground state is in some doubt; see the notes after the results.", "structure": {"cell": {"a": 7.426, "b": 7.523, "c": 10.489}, "sites": [["Ni", "4c", 0.25, 0.25, 0.25], ["In", "4a", 0, 0, 0], ["In", "4e", 0, 0.25, 0.6332], ["S", "8h", 0, 0.0349, 0.2458], ["S", "8i", 0.2407, 0.25, 0.018]], "relaxed_in": "r²SCAN", "starting_structure": "a calculated one from the Materials Project"}, "values": {"has_imaginary_modes": false, "highest_frequency_cm-1": 376, "optical_frequencies_at_gamma_cm-1": [63, 69, 78, 84, 85, 90, 94, 96, 99, 110, 127, 175, 183, 186, 188, 192, 196, 200, 204, 206, 216, 233, 237, 237, 241, 242, 248, 256, 262, 278, 284, 302, 303, 308, 310, 315, 320, 367, 370], "frequencies_at_zone_boundary_cm-1": {"q = (1/2, 0, 1/2)": [48, 49, 63, 67, 70, 83, 84, 87, 95, 107, 114, 135, 143, 145, 146, 156, 159, 189, 197, 199, 200, 203, 227, 227, 228, 229, 238, 248, 257, 260, 264, 264, 273, 280, 301, 302, 314, 319, 321, 345, 364, 370], "q = (0, 1/2, 1/2)": [49, 54, 55, 57, 85, 87, 96, 100, 101, 103, 124, 125, 128, 134, 146, 164, 171, 180, 188, 200, 202, 216, 227, 235, 236, 240, 244, 246, 248, 257, 261, 264, 269, 273, 304, 304, 307, 310, 330, 331, 371, 376], "q = (0, 0, 1)": [57, 64, 72, 78, 83, 84, 90, 101, 102, 109, 115, 125, 139, 142, 148, 153, 158, 175, 177, 202, 219, 227, 228, 229, 235, 240, 245, 245, 250, 253, 262, 275, 275, 279, 300, 308, 311, 314, 321, 326, 372, 372], "q = (1/2, 1/2, 0)": [66, 66, 67, 67, 88, 88, 101, 101, 105, 105, 116, 116, 134, 134, 152, 152, 171, 171, 199, 199, 207, 207, 222, 222, 241, 241, 248, 248, 259, 259, 266, 266, 271, 271, 304, 304, 310, 310, 332, 332, 370, 370]}, "dispersion_cm-1": {"(ζ, 0, 0)": {"ζ = 0": [0, 0, 0, 63, 69, 78, 84, 85, 93, 94, 99, 99, 110, 127, 175, 183, 186, 188, 194, 196, 200, 204, 206, 216, 235, 237, 241, 242, 248, 251, 256, 262, 278, 284, 302, 303, 310, 315, 320, 344, 367, 370], "ζ = 1/2*": [34, 61, 67, 76, 77, 81, 82, 87, 99, 99, 111, 120, 133, 142, 156, 159, 172, 185, 200, 200, 204, 208, 213, 217, 231, 239, 243, 249, 250, 257, 263, 264, 275, 283, 299, 305, 314, 318, 321, 346, 363, 370], "ζ = 1": [57, 64, 72, 78, 83, 84, 90, 101, 102, 109, 115, 125, 139, 142, 148, 153, 158, 175, 177, 202, 219, 227, 228, 229, 235, 240, 245, 245, 250, 253, 262, 275, 275, 279, 300, 308, 311, 314, 321, 326, 372, 372]}, "(0, ζ, 0)": {"ζ = 0": [0, 0, 0, 63, 70, 78, 84, 85, 89, 94, 96, 99, 110, 127, 175, 184, 186, 188, 192, 196, 200, 204, 206, 216, 233, 237, 241, 242, 245, 256, 262, 278, 280, 284, 302, 303, 308, 310, 320, 333, 367, 370], "ζ = 1/2*": [46, 57, 65, 76, 82, 87, 88, 101, 101, 109, 112, 116, 117, 131, 163, 164, 170, 183, 186, 201, 209, 217, 222, 223, 235, 242, 244, 246, 254, 258, 260, 263, 271, 278, 304, 305, 306, 313, 327, 328, 371, 376], "ζ = 1": [57, 64, 72, 78, 83, 84, 90, 101, 102, 109, 115, 125, 139, 142, 148, 153, 158, 175, 177, 202, 219, 227, 228, 229, 235, 240, 245, 245, 250, 253, 262, 275, 275, 279, 300, 308, 311, 314, 321, 326, 372, 372]}, "(0, 0, ζ)": {"ζ = 0": [0, 0, 0, 63, 69, 78, 85, 86, 89, 94, 96, 99, 112, 127, 175, 183, 187, 188, 192, 196, 200, 204, 206, 216, 233, 237, 237, 242, 248, 256, 262, 263, 280, 284, 302, 303, 308, 315, 320, 339, 367, 370], "ζ = 1/2*": [44, 44, 69, 69, 74, 83, 85, 90, 91, 98, 100, 116, 124, 126, 172, 173, 176, 178, 193, 199, 200, 216, 221, 221, 231, 236, 240, 247, 247, 258, 266, 268, 272, 280, 301, 308, 311, 313, 319, 333, 368, 372], "ζ = 1": [57, 64, 72, 78, 83, 84, 90, 101, 102, 109, 115, 125, 139, 142, 148, 153, 158, 175, 177, 202, 219, 227, 228, 229, 235, 240, 245, 245, 250, 253, 262, 275, 275, 279, 300, 308, 311, 314, 321, 326, 372, 372]}}, "density_of_states": {"bin_width_cm-1": 20, "percent_of_modes": [0, 1, 3, 7, 11, 6, 6, 3, 5, 5, 8, 7, 10, 9, 1, 10, 4, 1, 5]}, "mean_frequency_cm-1": 200, "mean_frequency_by_element_cm-1": {"Ni": 155, "In": 124, "S": 249}, "debye_temperature_of_the_mean_frequency_K": 383, "widest_gap_cm-1": 16, "branch_groups": [{"branches": 34, "range_cm-1": [0, 284], "kinetic_energy_percent": {"S": 49, "In": 33, "Ni": 18}}, {"branches": 6, "range_cm-1": [299, 347], "kinetic_energy_percent": {"S": 91}}, {"branches": 2, "range_cm-1": [363, 376], "kinetic_energy_percent": {"S": 94}}], "zero_point_energy_meV_per_atom": 37.2, "vibrational_free_energy_meV_per_atom": {"50 K": 37, "100 K": 33, "200 K": 17, "298 K": -10, "600 K": -133, "1000 K": -356}, "vibrational_entropy_J_per_K_mol_atoms": {"50 K": 3.0, "100 K": 9.6, "200 K": 21.6, "298 K": 30.3, "600 K": 46.9, "1000 K": 59.5}, "isochoric_heat_capacity_J_per_K_mol_atoms": {"50 K": 5.9, "100 K": 13.5, "200 K": 20.6, "298 K": 22.8, "600 K": 24.4, "1000 K": 24.7}, "isochoric_specific_heat_at_298_K_J_per_g_K": 0.383, "mean_on_site_force_constant_N_per_m": {"Ni": 92, "In": 139, "S": 127}, "rms_displacement_along_one_axis_at_298_K_Å": {"Ni": 0.095, "In": 0.096, "S": 0.091}, "rms_displacement_along_one_axis_at_0_K_Å": {"Ni": 0.046, "In": 0.039, "S": 0.05}, "rms_displacement_by_axis_at_298_K_Å": {"Ni": {"a": 0.093, "b": 0.1, "c": 0.093}, "In": {"a": 0.1, "b": 0.093, "c": 0.095}, "S": {"a": 0.09, "b": 0.093, "c": 0.09}}}, "ground_state": {"method": "r²SCAN", "program": "dft", "energy_above_hull_meV_per_atom": 0, "magnetic_order": "antiferromagnetic"}, "notes_on_the_results": {"notes": ["The optical frequencies at Γ are without the shift of the longitudinal modes, which takes none above the highest.", "The zone's boundary is listed only where a wave doubles the cell. The softest mode there has 73% of its kinetic energy on In and 23% on S, and moves the atoms mostly along b. In moves furthest.", "The forces are those of its calculated antiferromagnetic order at 0 K.", "The remaining notes are on the crystal's structure and ground state.", "Without a U, the gap in r²SCAN of a compound with moments on an open d shell can be several times too narrow."]}, "run_times": {"this_property": ["r²SCAN single point, 65 runs (spin-polarised): from 37 s (28 atoms, 64 k-points) to 1.8 min (56 atoms, 32 k-points) on 16 vCPUs (AMD EPYC), summing to 82 min.", "PBEsol+U single point (28 atoms, 3×3×3 k-mesh, spin-polarised): 20 s on 4 vCPUs (AMD EPYC).", "PBEsol+U single point, 2 runs (28 atoms, spin-polarised): 15 s (64 k-points) and 17 s (72 k-points) on 16 vCPUs (AMD EPYC).", "PBEsol+U relaxation (28 atoms, 36 k-points, spin-polarised, 5 steps): 19 s on 16 vCPUs (AMD EPYC).", "PBEsol+U single point with band energies, 2 runs (28 atoms, 72 k-points, spin-polarised): 13 s (bands at 4 k-points) and 38 s (bands at 72 k-points) on 16 vCPUs (AMD EPYC).", "PBEsol+U DFPT permittivity and Born charges with their ground state (28 atoms, 36 k-points, 100-point k-mesh for the density and further k-points of its own for the field's response, spin-polarised): 2.5 min on 32 vCPUs (AMD EPYC).", "phonopy, phonon spectrum and thermal properties from given force constants (14 atoms): 3 s on 4 vCPUs (AMD EPYC).", "phonopy, phonon density of states from given force constants (14 atoms): 3 s on 4 vCPUs (AMD EPYC).", "phonopy, phonon dispersion from given force constants (14 atoms): 1 s on 4 vCPUs (AMD EPYC).", "Together these used 24 vCPU-hours."]}}